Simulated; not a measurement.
{"formula": "TlCuZrS3", "space_group": "Cmcm", "property": "band gap under pressure", "method": {"name": "r²SCAN, from cells of slightly less and more volume with the shape and atoms relaxed, at 0 K", "program": "dft", "known_error": "In our tests of r²SCAN on nine mostly stiff crystals without moments, the gap's dE/d ln V was on average 1.0 eV from the measured one and its dE/dP 7 meV per GPa, though a soft crystal's error per GPa can be many times that."}, "notes": ["The slopes leave out spin–orbit coupling, which can change them.", "The remaining notes are on the crystal's structure and ground state.", "r²SCAN puts Cu's and Ag's filled d levels too high, so such a compound's gap is typically 0.6 to 1.1 eV too narrow, and can close."], "caution": "Some of these results are doubtful; see the notes after them.", "structure": {"cell": {"a": 3.732, "b": 14.228, "c": 9.809}, "sites": [["Tl", "4c", 0, 0.2567, 0.25], ["Cu", "4c", 0, 0.5375, 0.25], ["Zr", "4a", 0, 0, 0], ["S", "4c", 0, 0.9394, 0.25], ["S", "8f", 0, 0.3787, 0.5519]], "relaxed_in": "r²SCAN", "starting_structure": "a calculated one from the Materials Project"}, "values": {"gap_slope_with_pressure_meV_per_GPa": 3.1, "gap_slope_with_log_volume_eV": -0.14, "least_direct_gap_slope_with_log_volume_eV": -0.1, "hydrostatic_bulk_modulus_GPa": 43.2}, "ground_state": {"method": "r²SCAN", "program": "dft", "energy_above_hull_meV_per_atom": 0, "band_gap_eV": 0.89, "band_gap_with_spin_orbit_eV": 0.88, "magnetic_order": "none"}, "notes_on_the_results": {"notes": ["With 2% less and more volume (steps of 0.02 in ln V), and the shape and atoms relaxed, the pressure changes by +0.91 and −0.82 GPa, which is a bulk modulus of 43.2 GPa. Each 1% of volume changes a by 0.22%, b by 0.60% and c by 0.18%.", "The r²SCAN gap changes by +3 meV when squeezed and by −2 meV when stretched, so dE/d ln V is −0.14 eV and dE/dP is 3.1 meV per GPa.", "The least direct gap changes by +2 meV when squeezed and by −2 meV when stretched, so its dE/d ln V is −0.10 eV and its dE/dP is 2.4 meV per GPa.", "A slope of under 1 eV in the volume is within the method's error, so even its sign is unsure."]}, "run_times": {"this_property": ["r²SCAN relaxation in a fixed cell, 6 runs (12 atoms, 144 k-points): from 8 s (1 step) to 24 s (4 steps) on 16 vCPUs (AMD EPYC), summing to 83 s.", "r²SCAN single point with band energies, 3 runs (12 atoms, 120 k-points, bands at 26 k-points): 14 to 15 s each on 4 vCPUs (AMD EPYC), summing to 43 s.", "Together these used 25 vCPU-minutes."]}}